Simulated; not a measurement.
{"formula": "Ca5AsN5", "space_group": "Pbcm", "property": "spin–orbit splittings at the band edges", "method": {"name": "r²SCAN with spin–orbit coupling", "program": "dft", "known_error": "In our tests on 11 semiconductors with no atom heavier than tellurium, r²SCAN's split-off energies were typically 5% under the measured ones (in Carrier and Wei, arXiv:cond-mat/0403409), while its gaps are usually too narrow, and its spin splittings have had only one test against measurement (Sakano et al., arXiv:1205.3005)."}, "notes": ["The bands, and so the gap, were made self-consistent with spin–orbit coupling, with no atom moved.", "The crystal has an inversion, which with time reversal keeps every level twofold, so no band's spins are split.", "The remaining notes are on the crystal's structure and ground state.", "The gap in r²SCAN is typically 20 to 30% too narrow, by our tests."], "structure": {"cell": {"a": 5.985, "b": 16.571, "c": 6.775}, "sites": [["Ca", "4c", 0.0429, 0.25, 0], ["Ca", "4d", 0.1864, 0.0798, 0.25], ["Ca", "4d", 0.4913, 0.7344, 0.25], ["Ca", "8e", 0.2916, 0.5751, 0.0086], ["As", "4d", 0.2927, 0.4072, 0.25], ["N", "4d", 0.0105, 0.4458, 0.25], ["N", "4d", 0.1352, 0.6744, 0.25], ["N", "4d", 0.4877, 0.4917, 0.25], ["N", "8e", 0.3603, 0.1554, 0.5333]], "relaxed_in": "r²SCAN", "starting_structure": "a guess, made by putting other elements into another crystal's structure, and relaxing or resizing it with learned potentials"}, "values": {"r²SCAN_gap_without_the_coupling_eV": 2.27, "r²SCAN_gap_with_the_coupling_eV": 2.27, "valence_top_at": "Γ", "conduction_bottom_at": "Γ", "valence_spin_splitting_meV": 0, "valence_spin_splitting_coefficient_α_eV_Å": 0, "conduction_spin_splitting_meV": 0, "conduction_spin_splitting_coefficient_α_eV_Å": 0}, "ground_state": {"method": "r²SCAN", "program": "dft", "energy_above_hull_meV_per_atom": 0, "magnetic_order": "none"}, "notes_on_the_results": {"notes": ["Without the coupling, neither edge is a threefold level that lies clear of the other bands, so no split-off energy is given."]}, "run_times": {"this_property": ["r²SCAN+SOC single point with band energies (44 atoms, 18 k-points, with a search for the band edges over many further k-points): 55 s on 16 vCPUs (AMD EPYC)."]}}